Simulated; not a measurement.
{"formula": "FePd2Pt", "space_group": "P4/mmm", "property": "orbital make-up of the electronic states", "method": {"name": "r²SCAN, with Löwdin's projections of the states", "program": "our DFT code", "known_error": "In our tests on 61 crystals, our DFT code and VASP agreed within 0.05 eV on a centre and 1 point on a share nine times in ten, but another choice of orbitals often changes a share by 10 to 60% of itself, and typically moves a centre by 0.1 eV, or by 0.3 for an early metal's d and 0.7 for a metal's p."}, "notes": ["Our DFT code projects the states on free atoms' orbitals, made orthogonal by Löwdin's method, and our own script averages over energy, so counts and shares are approximate.", "A shell's centre is the mean energy of the middle 80% of its filled states, over all its element's atoms, and its marks are the means around their 10% and 90% points. Its count includes its share of the bonds, so a formally empty shell has one too.", "Energies are from the Fermi level, and states are counted down to −12 eV. A shell may have gaps between its marks, so its centre is a mean and needn't be a level. Weight in a distant band can pull a mark far out, and the centre too.", "Densities of states are of both spins, and are converged to about 5%, except beside narrow peaks and in dips. Those at the Fermi level are averaged over about 0.1 eV, so beside a steep edge they take in its tail.", "The rest of the states lies in shells that aren't named, such as most elements' outer s, or in no orbital, as between the atoms. Most metals' empty p shells aren't projected on, so their neighbours' counts and shares take in part of that weight.", "These states are calculated without spin–orbit coupling, which would split Pt 5d.", "The remaining notes are on the crystal's structure and ground state.", "r²SCAN puts the magnetic metals Cr, Fe and Co too low in energy beside many of their compounds, so one that has been made can seem unstable, most of all where that element is among its competing phases.", "r²SCAN can give a metal moments that are too large, or that the real one lacks, and can choose the wrong order."], "caution": "The crystal's structure or ground state is in some doubt; see the notes after the results.", "structure": {"cell": {"a": 2.731, "c": 7.734}, "sites": [["Fe", "1a", 0, 0, 0], ["Pd", "2h", 0.5, 0.5, 0.2328], ["Pt", "1b", 0, 0, 0.5]], "relaxed_in": "r²SCAN", "starting_structure": "a calculated one from the Alexandria database"}, "values": {"filled_shells": {"Fe 3d": {"electrons_per_atom": 6.5, "centre_eV": -3.44, "lower_mark_eV": -5.3, "upper_mark_eV": -0.8}, "Pd 4d": {"electrons_per_atom": 9.3, "centre_eV": -3.13, "lower_mark_eV": -5.3, "upper_mark_eV": -1.0}, "Pt 5d": {"electrons_per_atom": 9.0, "centre_eV": -2.8, "lower_mark_eV": -5.3, "upper_mark_eV": -0.5}}, "states_at_the_fermi_level_per_eV_per_atom": 0.67, "mean_states_per_eV_per_atom_in_ranges_from_the_fermi_level": {"−1.5 to 0 eV": 1.23, "−0.3 to 0 eV": 0.96, "0 to 0.3 eV": 0.59, "0 to 1.5 eV": 0.7}, "shares_at_the_fermi_level_percent": {"Fe 3d": 30, "Pd 4d": 27, "Pt 5d": 27, "the rest": 17}, "states_at_the_fermi_level_per_eV_per_atom_of_its_element": {"Fe 3d": 0.79, "Pd 4d": 0.36, "Pt 5d": 0.71}}, "ground_state": {"method": "r²SCAN", "program": "our DFT code", "energy_above_hull_meV_per_atom": 77, "magnetic_order": "ferromagnetic", "kind_of_order_is_decided_in_this_method": false}, "notes_on_the_results": {"notes": ["Within 1.5 eV of the Fermi level the density of states, per eV and atom and averaged over about 0.1 eV, is highest (1.53) at −0.75 eV. Within 1.5 eV of the Fermi level it is lowest (0.54) at +0.90 eV.", "The remaining notes are on the crystal's structure and ground state.", "The magnetic order is undecided, since the lowest states are too close to rank with confidence."]}, "run_times": {"this_property": ["Our DFT code, r²SCAN single point with density of states (4 atoms, 845 k-points, 5,184-point k-mesh for the density of states, spin-polarised): 66 s on 4 vCPUs (Intel Xeon)."]}}